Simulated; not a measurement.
{"formula": "BaRh4Bi12", "space_group": "Im-3", "property": "Bader charges", "method": {"name": "r²SCAN+rVV10, with Bader's analysis of the density", "program": "our DFT code", "known_error": "In our tests on over 100 crystals, our DFT code's and VASP's mean charges of an element differed by 0.01 e in the median, and by about 0.3 e at most, in perchlorates, where our DFT code's match a calculation with all the electrons."}, "notes": ["A Bader charge is not an oxidation state: in a salt it's usually smaller, and in an alloy it also counts how the atoms share the space.", "Our own script averages the atoms' charges, and gives any maximum of the density on a bond between two like atoms of a non-metal or metalloid to those atoms.", "Electrons between the atoms, as in an electride, count as an atom's unless the density has a maximum there.", "The values leave out spin–orbit coupling."], "values": {"mean_charges_e": {"Ba": 1.23, "Rh": -0.59, "Bi": 0.09}, "mean_basin_volumes_Å3": {"Ba": 27.1, "Rh": 20.7, "Bi": 29.5}}, "structure": {"cell": {"a": 9.754}, "sites": [["Ba", "2a", 0, 0, 0], ["Rh", "8c", 0.25, 0.25, 0.25], ["Bi", "24g", 0, 0.1604, 0.339]], "relaxed_in": "r²SCAN+rVV10", "starting_structure": "a calculated one from the Alexandria database"}, "ground_state": {"method": "r²SCAN+rVV10", "program": "our DFT code", "energy_above_hull_meV_per_atom": 0, "magnetic_order": "none"}, "run_times": {"this_property": ["Our DFT code, r²SCAN+rVV10 single point with Bader charges (17 atoms, 6×6×6 k-mesh): 15 s on 16 vCPUs (AMD EPYC)."]}}